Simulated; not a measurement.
{"formula": "CuNiF5", "space_group": "P-1", "property": "surface energy and work function", "of": {"face": "(0 1 -1)", "termination": "F, with F at 1.36 Å and CuNiF at 1.69 Å beneath it as cut"}, "method": {"name": "r²SCAN on a slab", "program": "dft", "known_error": "In our r²SCAN tests on four faces of Fe and Ni, work functions were 0.25 to 1.0 eV too low, and Fe's mean surface energy matched measurement; other magnets' are untested."}, "notes": ["The slab was started in the crystal's magnetic order, and no other was tried at the face.", "The surface stress is rough: in our test on one face of a metal, it went from 0.8 to 1.9 N/m with the mesh and the thickness.", "The moments are sizes, for each element's outermost atoms, however deep those lie. Each is within a sphere whose radius is about 0.4 of its atom's shortest bond, so a change in that bond at the face changes the value by that alone.", "The cut parts a slightly buckled plane of atoms, and a face that ends in the whole plane can have very different values.", "The cut breaks 8.6 Ni–F (1.87 Å) bonds per nm², for the two new faces together.", "The slab's atoms weren't shaken in DFT, so any distortion that orders the orbitals at the face may have been missed. In our tests with a U on six faces whose ions have a choice of orbitals, shaking lowered two surface energies, by 12 and 23%.", "The slab is bare and stoichiometric. A learned potential (PET-OMat) chose its cut and starting positions, from which r²SCAN relaxed it. A reconstruction may have been missed, and no other thickness was tried.", "The remaining notes are on the crystal's structure and ground state.", "Without a U, r²SCAN can turn an insulating oxide or halide with moments into a metal.", "r²SCAN can give a metal moments that are too large, or that the real one lacks, and can choose the wrong order."], "caution": "Some of these results are doubtful; see the notes after them.", "values": {"surface_energy_J_per_m2": 0.61, "work_function_eV": 8.62, "tensile_surface_stress_averaged_over_directions_N_per_m": 0.6, "outer_atoms_move_out_from_slab_middle_A": {"F": -0.03}, "moment_within_spheres_of_topmost_atoms_μB": {"Ni": 1.73, "Cu": 0.05}, "their_moment_within_spheres_in_the_crystal_μB": {"Ni": 1.2, "Cu": 0.54}}, "structure": {"cell": {"a": 3.703, "b": 4.755, "c": 5.089, "alpha": 92.25, "beta": 103.58, "gamma": 108.43}, "sites": [["Cu", "1a", 0, 0, 0], ["Ni", "1g", 0, 0.5, 0.5], ["F", "1h", 0.5, 0.5, 0.5], ["F", "2i", 0.0926, 0.8406, 0.319], ["F", "2i", 0.2152, 0.7522, 0.8454]], "relaxed_in": "r²SCAN", "starting_structure": "a calculated one, made by putting other elements into a structure from the Materials Project or the Crystallography Open Database and relaxing it with the learned potential PET-OMat", "slab": {"atoms": 21, "thickness_A": 10.6, "surface_cell": {"a": 3.7, "b": 6.35, "gamma": 99.1}}}, "ground_state": {"method": "r²SCAN", "program": "dft", "energy_above_hull_meV_per_atom": 51, "magnetic_order": "ferromagnetic"}, "notes_on_the_results": {"notes": ["In r²SCAN+U (U = 2.4 eV on Ni) the crystal has a gap of 0.11 eV. Here it's relaxed and cut without the U, which our slabs keep only for closed shells, or for magnets with a clear gap. The slab's d or f electrons may still have settled in other orbitals than the crystal's, which isn't checked directly."]}, "run_times": {"this_property": ["The learned potential PET-OMat, first guess at the structure, which DFT may not use (7 atoms): 9 s on 4 vCPUs (AMD EPYC).", "The learned potential PET-OMat, screening and relaxations of candidate slabs, 4 runs (at most 96 atoms): from 33 s (1 face) to 7.0 min (15 faces) on 16 vCPUs (AMD EPYC), summing to 11 min.", "r²SCAN relaxation in a fixed cell, 4 runs (spin-polarised, cell with vacuum): from 71 s (21 atoms, 60 k-points, 7 steps) to 4.2 min (56 atoms, 32 k-points, 8 steps) on 16 vCPUs (AMD EPYC), summing to 9.7 min.", "r²SCAN single point, 8 runs (spin-polarised): from 44 s (7 atoms, 2,640 k-points) to 3.9 min (56 atoms, 66 k-points, cell with vacuum) on 16 vCPUs (AMD EPYC), summing to 16 min.", "Together these used 9.9 vCPU-hours.", "These runs were for 4 cuts of its faces together."]}}